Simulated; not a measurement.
{"formula": "Hf5Sn4", "space_group": "P6_3/mcm", "property": "Bader charges", "method": {"name": "r²SCAN, with Bader's analysis of the density", "program": "our DFT code", "known_error": "In our tests on over 100 crystals, our DFT code's and VASP's mean charges of an element differed by 0.01 e in the median, and by about 0.3 e at most, in perchlorates, where our DFT code's match a calculation with all the electrons."}, "notes": ["Sites are numbered by element in the order of the structure's list, and are given only where an element's atoms differ by 0.05 e or more.", "A Bader charge is not an oxidation state: in a salt it's usually smaller, and in an alloy it also counts how the atoms share the space.", "Our own script averages the atoms' charges, and gives any maximum of the density on a bond between two like atoms of a non-metal or metalloid to those atoms.", "Electrons between the atoms, as in an electride, count as an atom's unless the density has a maximum there.", "The values leave out spin–orbit coupling."], "caution": "The crystal's structure or ground state is in some doubt; see the notes after the results.", "values": {"mean_charges_e": {"Hf": 1.09, "Sn": -1.36}, "charges_of_unlike_sites_e": {"Hf1": 0.9, "Hf2": 1.21, "Sn1": -1.1, "Sn2": -1.45}, "mean_basin_volumes_Å3": {"Hf": 17.1, "Sn": 27.2}}, "structure": {"cell": {"a": 8.732, "c": 5.883}, "sites": [["Hf", "4d", "1/3", "2/3", 0], ["Hf", "6g", 0.2815, 0, 0.25], ["Sn", "2b", 0, 0, 0], ["Sn", "6g", 0.6127, 0, 0.25]], "relaxed_in": "r²SCAN", "starting_structure": "a calculated one from the Materials Project"}, "ground_state": {"method": "r²SCAN", "program": "our DFT code", "energy_above_hull_meV_per_atom": 0, "magnetic_order": "none"}, "notes_on_the_results": {"notes": ["The remaining notes are on the crystal's structure and ground state.", "Learned potentials relaxed some other structures of this formula and put them higher, and DFT didn't calculate them, so one may still be lower."]}, "run_times": {"this_property": ["Our DFT code, r²SCAN single point with Bader charges (18 atoms, 324 k-points): 23 s on 16 vCPUs (AMD EPYC)."]}}